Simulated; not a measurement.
{"material": "amorphous Ti₀.₆Tb₀.₄O₁.₈ on GaN", "family": "amorphous insulators on GaN and silicon carbide", "design": {"channel": "GaN", "host": "Ti", "guest": "Tb", "share": 0.4, "nitrogen": 0}, "what": "one cell of amorphous Ti₀.₆Tb₀.₄O₁.₈", "formula": "Tb14Ti21O63", "method": "Quenched from the melt with the learned potential PET-MAD, which also gave the vibrations, and relaxed with its cell in r²SCAN (our DFT code). The gap with vibrations is from one snapshot, so its difference from the gap at rest is noisy. A gap is at Γ. It passes over one filled level for every 20 anions, and up to as many empty ones that are spread over fewer than ten atoms. The optical permittivity is from r²SCAN in VASP.", "check_against_measurements": {"summary": "Barriers for holes were compared with 18 photoemission values from three groups, mostly of simple oxides on GaN. A change of insulator within one group's values was 0.63 eV off, against 1.03 eV for predicting no change, but among the metal oxides alone it was hardly better than predicting no change. Barriers for electrons failed the same check (1.6 eV off, no better than no change), and oxynitrides, the interface's own dipole and the other properties are unchecked.", "properties": {"barrier for holes": {"bar": "missed, with an error in a change of 0.63 eV, where 0.5 was allowed and predicting no change gives 1.03", "least_change_taken_as_resolved": "0.65 eV"}}, "failed": {"barrier for electrons": "an error in a change of 1.63 eV, against a bar of 0.50 and 1.60 for predicting no change"}}, "known_limit": "Against 12 measured cases on GaN and SiC, ten of this method's conduction edges were within about 0.8 eV, as often high as low. MgO's was about 3 eV too low, and that of an oxide of Al and Ti 1.5 eV too high. So a change in the barrier for electrons between insulators was no better than predicting none. Where our DFT code holds a lanthanide's 4f shell in the core, it uses pslibrary's PAW files with an added f projector. That projector was set by agreement with VASP, so a repeat in VASP isn't wholly independent.", "caveats": ["The learned potential treated Tb as Y. DFT has Tb with its 4f shell in the core, so the edges leave out any 4f levels.", "By our own rule, a cell is partly crystallised if its cations' strongest Bragg peak is over half a perfect crystal's. Glassy ones have 0.15 to 0.4 of it, and some lie between.", "The hybrid's gaps of these glasses can miss those of real films by about 2 eV either way. Silica's is 9.9 eV against a measured 8.9 (Afanas'ev and Stesmans, 2000), and MgO's barriers on GaN are 2.3 eV for holes and 0.1 for electrons, against a measured 1.2 and 2.8 (Supardan and colleagues, 2019)."], "quench_ps": 14.4, "partly_crystallised": false, "density_g_cm3": 5.289, "optical_permittivity_zz": 4.154, "gap_ev": {"r2scan": 3.738, "hse06": 4.975, "dielectric_dependent_pbe0": 5.652, "dielectric_dependent_pbe0_with_vibrations": 5.585}, "cations": {"Tb": {"anions_around": 7.0, "median_bond_angstrom": 2.338}, "Ti": {"anions_around": 5.095, "median_bond_angstrom": 1.906}}, "largest_force_left_ev_angstrom": 0.027, "structure_from_learned_potential": {"lattice_angstrom": [[11.0, 0.0, 0.0], [0.0, 11.0, 0.0], [0.0, 0.0, 11.0]], "sites_fractional": [["O", 0.292, 0.9298, 0.4855], ["Ti", 0.0309, 0.4435, 0.8376], ["O", 0.0711, 0.4485, 0.1988], ["O", 0.7279, 0.0806, 0.4151], ["Ti", 0.4862, 0.3159, 0.0835], ["Ti", 0.2217, 0.0578, 0.8734], ["O", 0.409, 0.7288, 0.0297], ["Ti", 0.9703, 0.3782, 0.3586], ["O", 0.5554, 0.1632, 0.1142], ["O", 0.0092, 0.7898, 0.611], ["Tb", 0.7922, 0.2411, 0.5444], ["O", 0.2449, 0.7229, 0.5797], ["O", 0.7739, 0.7197, 0.6671], ["O", 0.9351, 0.0998, 0.6546], ["O", 0.9036, 0.3991, 0.5094], ["Tb", 0.3242, 0.3574, 0.7748], ["Tb", 0.6953, 0.2145, 0.2535], ["Ti", 0.3583, 0.03, 0.5946], ["O", 0.577, 0.1444, 0.8514], ["Ti", 0.2931, 0.8243, 0.9505], ["O", 0.7124, 0.297, 0.9959], ["O", 0.8014, 0.0896, 0.1277], ["Ti", 0.9312, 0.1955, 0.7973], ["Tb", 0.759, 0.8855, 0.1419], ["O", 0.8687, 0.7641, 0.8776], ["O", 0.4548, 0.9373, 0.6794], ["O", 0.1775, 0.4324, 0.906], ["O", 0.5152, 0.0914, 0.5168], ["O", 0.8346, 0.0896, 0.8968], ["Ti", 0.5552, 0.935, 0.8253], ["O", 0.5878, 0.3936, 0.1912], ["O", 0.6313, 0.3056, 0.4415], ["Tb", 0.1563, 0.3052, 0.069], ["O", 0.49, 0.66, 0.2755], ["O", 0.618, 0.5583, 0.7332], ["O", 0.856, 0.5064, 0.7586], ["O", 0.0686, 0.1264, 0.1342], ["O", 0.841, 0.3596, 0.2509], ["O", 0.0655, 0.9985, 0.4654], ["Ti", 0.6711, 0.1246, 0.9781], ["Ti", 0.1055, 0.6006, 0.2695], ["Tb", 0.6446, 0.3619, 0.8177], ["Tb", 0.8296, 0.4431, 0.0653], ["O", 0.481, 0.595, 0.5196], ["O", 0.9677, 0.5582, 0.965], ["O", 0.3147, 0.2078, 0.5671], ["Ti", 0.2221, 0.6314, 0.7138], ["O", 0.9885, 0.5603, 0.3797], ["Ti", 0.4608, 0.7912, 0.1831], ["Ti", 0.897, 0.0129, 0.4143], ["O", 0.134, 0.3284, 0.4123], ["O", 0.2497, 0.5692, 0.3527], ["O", 0.506, 0.3222, 0.6704], ["O", 0.0549, 0.0839, 0.8866], ["O", 0.1148, 0.7711, 0.3685], ["O", 0.4117, 0.3701, 0.4097], ["O", 0.204, 0.7525, 0.8347], ["Ti", 0.6452, 0.9613, 0.536], ["Tb", 0.381, 0.7457, 0.4341], ["O", 0.3541, 0.5617, 0.7835], ["O", 0.7168, 0.578, 0.4823], ["O", 0.8141, 0.9096, 0.5199], ["Tb", 0.872, 0.9004, 0.7186], ["O", 0.3813, 0.9494, 0.8895], ["O", 0.2513, 0.4589, 0.6056], ["O", 0.2201, 0.0458, 0.7053], ["O", 0.8347, 0.6897, 0.1228], ["Tb", 0.571, 0.4956, 0.3631], ["Ti", 0.2621, 0.4303, 0.449], ["O", 0.7958, 0.2712, 0.7366], ["O", 0.5854, 0.8853, 0.2215], ["O", 0.6479, 0.9508, 0.9752], ["O", 0.0952, 0.7119, 0.136], ["O", 0.9607, 0.3183, 0.9471], ["Ti", 0.6205, 0.655, 0.5887], ["O", 0.5756, 0.8145, 0.5077], ["Ti", 0.7708, 0.6304, 0.8177], ["O", 0.0704, 0.5627, 0.7145], ["Ti", 0.1276, 0.8437, 0.5127], ["O", 0.6823, 0.9751, 0.6987], ["O", 0.9378, 0.1914, 0.4113], ["O", 0.3242, 0.8477, 0.2487], ["O", 0.2745, 0.2032, 0.9107], ["O", 0.3375, 0.3221, 0.1404], ["Ti", 0.9556, 0.7148, 0.0228], ["Tb", 0.103, 0.1815, 0.5588], ["Ti", 0.4807, 0.2594, 0.5236], ["Tb", 0.9137, 0.5962, 0.5721], ["O", 0.4719, 0.3958, 0.9285], ["Tb", 0.1176, 0.9062, 0.2093], ["O", 0.1976, 0.9364, 0.0191], ["O", 0.6943, 0.5477, 0.9501], ["O", 0.577, 0.7761, 0.8273], ["O", 0.9133, 0.9271, 0.2818], ["Tb", 0.5019, 0.6034, 0.9026], ["O", 0.9584, 0.9036, 0.0537], ["Ti", 0.9507, 0.0675, 0.0348], ["O", 0.0587, 0.2996, 0.7287]]}, "structure_after_r2scan": {"lattice_angstrom": [[11.079, -0.089, -0.29], [-0.089, 10.842, -0.05], [-0.29, -0.05, 11.086]], "sites_fractional": [["O", 0.2825, 0.9347, 0.4844], ["Ti", 0.0359, 0.4479, 0.8338], ["O", 0.0615, 0.4526, 0.1933], ["O", 0.7219, 0.078, 0.4114], ["Ti", 0.4847, 0.3129, 0.0777], ["Ti", 0.2215, 0.057, 0.8745], ["O", 0.4228, 0.7354, 0.0349], ["Ti", 0.9662, 0.3791, 0.3622], ["O", 0.5573, 0.16, 0.1028], ["O", 0.0051, 0.791, 0.6098], ["Tb", 0.7877, 0.2412, 0.5445], ["O", 0.2423, 0.7277, 0.5875], ["O", 0.7688, 0.7218, 0.6654], ["O", 0.9301, 0.1008, 0.654], ["O", 0.9039, 0.3984, 0.5111], ["Tb", 0.3285, 0.3549, 0.7717], ["Tb", 0.6968, 0.2122, 0.2489], ["Ti", 0.3526, 0.0298, 0.5995], ["O", 0.5806, 0.1351, 0.8442], ["Ti", 0.2998, 0.8285, 0.959], ["O", 0.7228, 0.2943, 0.9973], ["O", 0.8073, 0.0875, 0.1238], ["Ti", 0.9317, 0.1963, 0.7986], ["Tb", 0.7665, 0.878, 0.1359], ["O", 0.8713, 0.7675, 0.8784], ["O", 0.4417, 0.9291, 0.6862], ["O", 0.184, 0.437, 0.9019], ["O", 0.508, 0.0852, 0.5223], ["O", 0.8366, 0.0853, 0.8938], ["Ti", 0.5559, 0.9384, 0.8186], ["O", 0.588, 0.3903, 0.1884], ["O", 0.6219, 0.3, 0.4392], ["Tb", 0.158, 0.3111, 0.0664], ["O", 0.4802, 0.6595, 0.2805], ["O", 0.6151, 0.5592, 0.7322], ["O", 0.8551, 0.51, 0.7561], ["O", 0.0745, 0.1303, 0.1352], ["O", 0.8388, 0.3613, 0.2506], ["O", 0.0583, 0.9997, 0.4738], ["Ti", 0.6769, 0.1223, 0.9756], ["Ti", 0.0992, 0.6038, 0.2719], ["Tb", 0.6504, 0.3647, 0.8181], ["Tb", 0.8464, 0.4472, 0.0661], ["O", 0.4695, 0.5895, 0.5182], ["O", 0.9825, 0.5622, 0.9605], ["O", 0.3131, 0.2081, 0.5768], ["Ti", 0.2224, 0.6333, 0.7185], ["O", 0.986, 0.5609, 0.3811], ["Ti", 0.467, 0.795, 0.1926], ["Ti", 0.8922, 0.0108, 0.4142], ["O", 0.1292, 0.3259, 0.4102], ["O", 0.2448, 0.5685, 0.354], ["O", 0.509, 0.3229, 0.6692], ["O", 0.0555, 0.0827, 0.8885], ["O", 0.1194, 0.7736, 0.3703], ["O", 0.4003, 0.3616, 0.41], ["O", 0.2073, 0.7499, 0.843], ["Ti", 0.6452, 0.9575, 0.5255], ["Tb", 0.3655, 0.7446, 0.4322], ["O", 0.359, 0.5635, 0.7816], ["O", 0.7041, 0.5727, 0.4849], ["O", 0.8087, 0.9049, 0.5163], ["Tb", 0.8692, 0.9034, 0.7179], ["O", 0.3819, 0.9517, 0.8927], ["O", 0.2449, 0.456, 0.6065], ["O", 0.2153, 0.044, 0.7068], ["O", 0.8509, 0.6814, 0.1187], ["Tb", 0.5568, 0.4884, 0.3613], ["Ti", 0.2583, 0.4293, 0.4519], ["O", 0.7954, 0.2699, 0.7368], ["O", 0.6031, 0.8788, 0.2278], ["O", 0.6499, 0.9489, 0.9761], ["O", 0.1038, 0.7165, 0.1402], ["O", 0.9666, 0.3206, 0.9435], ["Ti", 0.6106, 0.6522, 0.5875], ["O", 0.5632, 0.8119, 0.5055], ["Ti", 0.7712, 0.6339, 0.8139], ["O", 0.0696, 0.563, 0.7106], ["Ti", 0.1233, 0.845, 0.5175], ["O", 0.677, 0.9726, 0.6893], ["O", 0.9293, 0.1903, 0.4111], ["O", 0.3323, 0.8587, 0.251], ["O", 0.2765, 0.2052, 0.9116], ["O", 0.3422, 0.3268, 0.1379], ["Ti", 0.9666, 0.717, 0.0215], ["Tb", 0.0991, 0.1853, 0.5643], ["Ti", 0.4783, 0.2548, 0.5244], ["Tb", 0.9055, 0.5995, 0.5708], ["O", 0.478, 0.3939, 0.9252], ["Tb", 0.1275, 0.9154, 0.2125], ["O", 0.2039, 0.9408, 0.0227], ["O", 0.703, 0.5464, 0.9458], ["O", 0.5859, 0.777, 0.8251], ["O", 0.9137, 0.9243, 0.284], ["Tb", 0.5094, 0.6086, 0.905], ["O", 0.9668, 0.9048, 0.0588], ["Ti", 0.9531, 0.0688, 0.0342], ["O", 0.0564, 0.2999, 0.7302]]}, "run_times": ["r²SCAN and HSE06 on the channel's crystal in our DFT code (4 atoms): 11 s on 16 vCPUs (Intel Xeon).", "melt, quench and vibrations of the glass with PET-MAD, 6 runs (98 atoms): 2,085 to 2,365 s each on 4 vCPUs (AMD EPYC).", "r²SCAN relaxation of the glass in our DFT code, 6 runs (98 atoms): 110 to 521 s each on 16 vCPUs (AMD EPYC, Intel Xeon).", "levels of the glass in our DFT code, once with HSE06 and twice with dielectric-dependent PBE0, 6 runs (98 atoms): 219 to 518 s each on 16 vCPUs (AMD EPYC, Intel Xeon).", "melt and quench of the insulator on the channel with PET-MAD, 10 runs (289 atoms): 885 to 2,117 s each on 16 vCPUs (AMD EPYC, Intel Xeon).", "r²SCAN relaxation of the stack in our DFT code, 10 runs (379 atoms): 590 to 1,278 s each on 16 vCPUs (AMD EPYC, Intel Xeon)."]}